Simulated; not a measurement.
{"formula": "PbCd(BO3)2", "space_group": "R-3", "property": "orbital make-up of the electronic states", "method": {"name": "r²SCAN, with Löwdin's projections of the states", "program": "our DFT code", "known_error": "In our tests on 61 crystals, our DFT code and VASP agreed within 0.05 eV on a centre and 1 point on a share nine times in ten, but another choice of orbitals often changes a share by 10 to 60% of itself, and typically moves a centre by 0.1 eV, or by 0.3 for an early metal's d and 0.7 for a metal's p."}, "notes": ["Our DFT code projects the states on free atoms' orbitals, made orthogonal by Löwdin's method, and our own script averages over energy, so counts and shares are approximate.", "A shell's centre is the mean energy of the middle 80% of its filled states, over all its element's atoms, and its marks are the means around their 10% and 90% points. Its count includes its share of the bonds, so a formally empty shell has one too.", "What a shell has below the lowest energy that is counted, as in the 2s bands of N, O and F, is left out, so its count can be short.", "In our tests against measurement (in arXiv:1505.05245 and arXiv:2007.11150), r²SCAN put the d states of Zn and Cd 1.6 to 3.2 eV too high.", "Energies are from the valence-band top, and states are counted down to −12 eV, or −17 for Pb 6s and Cd 4d. A shell may have gaps between its marks, so its centre is a mean and needn't be a level. Weight in a distant band can pull a mark far out, and the centre too.", "The shares of the highest filled and the lowest empty state are means over any states that are degenerate with them. Those within 0.3 eV can differ, since a flatter band nearby can outweigh that state.", "The rest of the states lies in shells that aren't named, such as most elements' outer s, or in no orbital, as between the atoms. At the lowest empty state it is so large that the named shells are a poor description. Most metals' empty p shells aren't projected on, so their neighbours' counts and shares take in part of that weight.", "These states are calculated without spin–orbit coupling, which would split Pb 6p.", "The remaining notes are on the crystal's structure and ground state.", "The gap of an oxide of Zn, Cd, In or tetravalent Sn in r²SCAN is often half the real one."], "structure": {"cell": {"a": 4.934, "c": 16.084}, "sites": [["Pb", "3a", 0, 0, 0], ["Cd", "3b", 0, 0, 0.5], ["B", "6c", 0, 0, 0.2554], ["O", "18f", 0.0085, 0.2831, 0.7459]], "relaxed_in": "r²SCAN", "starting_structure": "a calculated one, made by putting other elements into a structure from the Materials Project or the Crystallography Open Database and relaxing it with the learned potential PET-OMat"}, "values": {"filled_shells": {"Pb 6s": {"electrons_per_atom": 0.9, "centre_eV": -7.72, "lower_mark_eV": -8.5, "upper_mark_eV": -3.3}, "Pb 6p": {"electrons_per_atom": 0.9, "centre_eV": -4.54, "lower_mark_eV": -6.5, "upper_mark_eV": -1.7}, "Cd 4d": {"electrons_per_atom": 9.9, "centre_eV": -6.02, "lower_mark_eV": -6.8, "upper_mark_eV": -3.9}, "B 2p": {"electrons_per_atom": 1.0, "centre_eV": -4.4, "lower_mark_eV": -6.5, "upper_mark_eV": -2.3}, "O 2p": {"electrons_per_atom": 5.0, "centre_eV": -2.9, "lower_mark_eV": -6.3, "upper_mark_eV": -0.7}}, "shares_within_0.3_eV_of_the_valence_band_top_percent": {"O 2p": 93, "Cd 4d": 4, "the rest": 2}, "shares_within_0.3_eV_of_the_conduction_band_bottom_percent": {"Pb 6s": 34, "O 2p": 30, "B 2p": 2, "the rest": 34}, "shares_of_the_highest_filled_state_percent": {"O 2p": 93, "Cd 4d": 5, "the rest": 2}, "shares_of_the_lowest_empty_state_percent": {"Pb 6s": 33, "O 2p": 26, "B 2p": 1, "the rest": 41}}, "ground_state": {"method": "r²SCAN", "program": "our DFT code", "energy_above_hull_meV_per_atom": 0, "magnetic_order": "none"}, "run_times": {"this_property": ["Our DFT code, r²SCAN single point with density of states (10 atoms, 6×6×6 k-mesh, 14×14×14 k-mesh for the density of states): 19 s on 16 vCPUs (Intel Xeon)."]}}